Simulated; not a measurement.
{"formula": "La3Pt3Si7", "space_group": "Amm2", "property": "optical response and colour of a metal", "method": {"name": "r²SCAN", "program": "dft", "known_error": "In our tests on 21 metals, its reflectance near 633 nm missed the measured one by 4 percentage points in the median, but by 19 to 28 in copper, TiN and AuAl₂, and in an earlier test by 38 in VN."}, "notes": ["The spectrum is that of independent particles, without local fields or spin–orbit coupling. The free electrons' damping isn't calculated, but taken as 0.1 eV. The transitions between bands are smeared by 0.1 eV, and their lifetimes, which would smooth peaks and dips, are left out.", "A reflectance is a flat surface's at normal incidence, and the colour is that of its mirror reflection in daylight. They and ε are means over polarisations. The film is free-standing and has that mean ε, and the sunlight is AM1.5G. The sphere is far smaller than the wavelength, and a value for a range is a mean over photon energy.", "r²SCAN misplaces the f levels of La, so the transitions from or to them are unreliable.", "The lowest plasmon is taken as the first energy at which ε₁ rises through zero with an ε₂ under 2, or under 5 if that zero is sharp. The strongest peak of energy loss can lie far higher. Over 8 eV ε₁ often grazes zero, so the plasmon can be many eV wide, and another zero could have counted. Its energy hasn't been tested against measurement."], "structure": {"cell": {"a": 4.361, "b": 4.282, "c": 26.655}, "sites": [["La", "2a", 0, 0, 0], ["La", "2a", 0, 0, 0.3693], ["La", "2b", 0.5, 0, 0.6843], ["Pt", "2a", 0, 0, 0.234], ["Pt", "2b", 0.5, 0, 0.5525], ["Pt", "2b", 0.5, 0, 0.8211], ["Si", "2a", 0, 0, 0.1437], ["Si", "2a", 0, 0, 0.5932], ["Si", "2a", 0, 0, 0.7781], ["Si", "2b", 0.5, 0, 0.0944], ["Si", "2b", 0.5, 0, 0.2768], ["Si", "2b", 0.5, 0, 0.4598], ["Si", "2b", 0.5, 0, 0.9128]], "relaxed_in": "r²SCAN", "starting_structure": "a guess, made by putting other elements into another crystal's structure, and relaxing or resizing it with learned potentials"}, "values": {"unscreened_plasma_energy_of_free_electrons_eV": 3.17, "least_unscreened_plasma_energy_over_polarisations_eV": 1.73, "polarisation_of_plasmon_and_onset": "along a", "lowest_plasmon_eV": 15.67, "interband_onset_eV": null, "reflectance_percent": {"450 nm": 49, "550 nm": 52, "633 nm": 52, "650 nm": 52}, "permittivity_at_633_nm": {"ε1": 1.3, "ε2": 20}, "interband_ε2": {"0.5 eV": 69, "0.75 eV": 41, "1 eV": 31, "1.25 eV": 26, "1.5 eV": 22, "2 eV": 19, "3 eV": 14, "5 eV": 8.3}, "colour_CIELAB": {"L*": 77, "a*": 0, "b*": 2, "C*": 2}, "sunlight_absorbed_by_an_opaque_piece_percent": 43, "daylight_through_a_10_nm_film_percent": 24, "width_of_hyperbolic_range_eV": 0.0, "absorption_of_a_small_sphere_in_water_um2_per_um3": {"400 to 700 nm": 15, "700 to 1350 nm": 5.5}, "mean_interband_ε2_from_800_to_2500_nm": 35}, "ground_state": {"method": "r²SCAN", "program": "dft", "energy_above_hull_meV_per_atom": 3, "magnetic_order": "none"}, "notes_on_the_results": {"notes": ["The free electrons' plasma energy is 3.17 eV (3.7 along a, 3.6 along b and 1.7 along c). The plasmon is given for light polarised along a, where the crystal conducts best. That polarisation's ε₁ first rises through zero at 1.79 eV, but with an ε₂ of 17 that is too damped to count as a plasmon. The lowest zero that is sharp, or has little loss, is the plasmon at 15.67 eV.", "For light polarised along a, the ε₂ of the transitions between bands is already over 1 at 0.3 eV, the lowest energy that is looked at, so no onset is given. A clear window, in which it stays under 1 just above the plasmon, is looked for only where the plasmon lies under 5 eV.", "At 633 nm, by axis, ε is 1.1 + 18i along a, −1.1 + 20i along b and 4.0 + 21i along c. Depending on the polarisation, it reflects 51% along a, 54% along b and 52% along c, a contrast of 4 points by the unrounded values.", "The absorption of a small sphere of it in water has no strong, clear peak between 0.5 and 5 eV, but rises to 61 μm² per μm³ by 5 eV. The sphere's plasmon needs ε₁ near −3.5 and a small ε₂.", "From 0.3 eV, the lowest energy that is looked at, to 3.90 eV, ε₁ is negative for one polarisation and positive for another, and that is the widest of several such stretches. But to count as hyperbolic it has to be larger in size than ε₂ in both, and no such range is 0.05 eV wide. Within that stretch it comes nearest at 1.00 eV, where ε is −14 + 31i along a, −17 + 36i along b and 12 + 30i along c."]}, "run_times": {"this_property": ["r²SCAN single point with independent-particle optics (13 atoms, 240 k-points, 183 bands, k·p interpolation between the k-points): 4.6 min on 4 vCPUs (AMD EPYC)."]}}